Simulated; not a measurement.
{"formula": "CH3NH3SnBr3", "space_group": "Pm", "property": "orbital make-up of the electronic states", "method": {"name": "r²SCAN+rVV10, with Löwdin's projections of the states", "program": "our DFT code", "known_error": "In our tests on 61 crystals, our DFT code and VASP agreed within 0.05 eV on a centre and 1 point on a share nine times in ten, but another choice of orbitals often changes a share by 10 to 60% of itself, and typically moves a centre by 0.1 eV, or by 0.3 for an early metal's d and 0.7 for a metal's p."}, "notes": ["Our DFT code projects the states on free atoms' orbitals, made orthogonal by Löwdin's method, and our own script averages over energy, so counts and shares are approximate.", "A shell's centre is the mean energy of the middle 80% of its filled states, over all its element's atoms, and its marks are the means around their 10% and 90% points. Its count includes its share of the bonds, so a formally empty shell has one too.", "Energies are from the valence-band top, and states are counted down to −12 eV, or −17 for Sn 5s. A shell may have gaps between its marks, so its centre is a mean and needn't be a level. Weight in a distant band can pull a mark far out, and the centre too.", "The shares of the highest filled and the lowest empty state are means over any states that are degenerate with them. Those within 0.3 eV can differ, since a flatter band nearby can outweigh that state.", "The rest of the states lies in shells that aren't named, such as most elements' outer s, or in no orbital, as between the atoms.", "These states are calculated without spin–orbit coupling, which would split Br 4p and Sn 5p.", "The remaining notes are on the crystal's structure and ground state.", "With spin–orbit coupling a gap in r²SCAN+rVV10 is usually too narrow, so it needn't be nearer the real one than the gap without."], "caution": "Some of these results are doubtful; see the notes after them.", "values": {"filled_shells": {"N 2p": {"electrons_per_atom": 3.6, "centre_eV": -10.26, "lower_mark_eV": -10.9, "upper_mark_eV": -7.8}, "H 1s": {"electrons_per_atom": 0.5, "centre_eV": -8.15, "lower_mark_eV": -10.9, "upper_mark_eV": -6.5}, "Sn 5s": {"electrons_per_atom": 1.9, "centre_eV": -6.3, "lower_mark_eV": -9.7, "upper_mark_eV": -1.5}, "Sn 5p": {"electrons_per_atom": 1.3, "centre_eV": -4.37, "lower_mark_eV": -5.4, "upper_mark_eV": -1.9}, "C 2p": {"electrons_per_atom": 3.1, "centre_eV": -7.19, "lower_mark_eV": -10.0, "upper_mark_eV": -6.5}, "Br 4p": {"electrons_per_atom": 5.5, "centre_eV": -3.52, "lower_mark_eV": -5.3, "upper_mark_eV": -2.6}}, "shares_within_0.3_eV_of_the_valence_band_top_percent": {"Br 4p": 50, "Sn 5s": 36, "Sn 5p": 11, "the rest": 2}, "shares_within_0.3_eV_of_the_conduction_band_bottom_percent": {"Sn 5p": 81, "Br 4p": 5, "Sn 5s": 1, "the rest": 13}, "shares_of_the_highest_filled_state_percent": {"Br 4p": 55, "Sn 5s": 40, "Sn 5p": 4, "the rest": 1}, "shares_of_the_lowest_empty_state_percent": {"Sn 5p": 85, "Br 4p": 1, "the rest": 13}}, "structure": {"cell": {"a": 5.846, "b": 5.796, "c": 5.934, "beta": 97.4}, "sites": [["N", "1a", 0, 0, 0], ["H", "1a", 0.1042, 0, 0.153], ["H", "1a", 0.0245, 0, 0.6497], ["H", "2c", 0.2481, 0.1542, 0.8202], ["H", "2c", 0.8962, 0.1437, 0.9943], ["Sn", "1b", 0.5802, 0.5, 0.378], ["C", "1a", 0.1412, 0, 0.808], ["Br", "1a", 0.5573, 0, 0.3512], ["Br", "1b", 0.1058, 0.5, 0.3606], ["Br", "1b", 0.6555, 0.5, 0.8472]], "relaxed_in": "r²SCAN+rVV10", "starting_structure": "a calculated one from the Alexandria database"}, "ground_state": {"method": "r²SCAN+rVV10", "program": "our DFT code", "energy_above_hull_meV_per_atom": 41, "magnetic_order": "none"}, "notes_on_the_results": {"notes": ["What a shell has below the lowest energy that is counted, as in the 2s bands of N, O and F, is left out, so its count can be short. That limit may run through a band here, so the marks and centres of N 2p and H 1s may depend on it.", "At the valence-band top the band is so light that few k-points lie near it, so the shares within 0.3 eV of it may be off by 10 points.", "The remaining notes are on the crystal's structure and ground state.", "The crystal's relaxation moved far from the starting structure.", "At its size, the gap in r²SCAN+rVV10 is typically 20 to 40% too narrow, by our tests, and can be under half the real one."]}, "run_times": {"this_property": ["Our DFT code, r²SCAN+rVV10 single point with density of states (12 atoms, 5×5×5 k-mesh, 10×10×10 k-mesh for the density of states): 44 s on 16 vCPUs (Intel Xeon)."]}}